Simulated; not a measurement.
{"series": "W in place of Ru at the grain boundaries of RuAl (CsCl type)", "what_changes": "the boundary", "about": "These values are gathered from the members' own records, and the series may have further members that aren't given here. A pair of members is compared in the methods that have both. The methods disagree on it if two put it in opposite orders, each by more than any stated margin, and it's otherwise too close to tell if one is within that margin. Signs are counted likewise. A percentage is null where the mean size is within the margin. Agreement between methods doesn't show that they're right.", "quantities": [{"quantity": "segregation energy, in eV: the guest's lowest form at the boundary less its lowest in the bulk, so negative where it's bound", "methods_and_checks": ["r²SCAN relaxations, from a learned potential's search, with the other methods as single points on those structures, scaled to their own lattices. They're at 0 K, with one guest in a small periodic cell. A guest is kept to its named sort of site, in the bulk too, though it may prefer another. In our tests on 6 cases in conducting compounds, twice the area moved the lowest segregation energy by 0.03 eV on average (3% of the mean size, and at most 0.05 eV), and the change in the work of separation by 0.02 eV on average (2% of the mean size, and at most 0.03 eV). Harder searches on other potentials found a form over 0.05 eV lower, in the bulk or at the boundary, in 1 of 20 random cases, and on the faces in 1 of 20. The wider cells were of NiAl, RuAl and TiN, the searches were in those, ZrN and TaN, and neither had a silicide or an antisite. Too few measurements could be compared to pass or fail our segregation energies in conducting compounds. Against the only one, a loosely measured free energy in NiAl, r²SCAN bound the guest too strongly, by 438% of the measured size."], "members": [{"member": "Σ3 (112)[1-10] symmetric tilt boundary", "note": "In r²SCAN, at the boundary, the cell without the guest is magnetic, which may be an artefact.", "r²SCAN": -0.7, "PBEsol": -0.72, "RPBE": -0.66}, {"member": "Σ5 (210)[001] symmetric tilt boundary", "r²SCAN": -1.84, "PBEsol": -1.87, "RPBE": -1.75}, {"member": "Σ5 (310)[001] symmetric tilt boundary", "r²SCAN": -1.18, "PBEsol": -1.29, "RPBE": -1.17}, {"member": "Σ7 (321)[-111] symmetric tilt boundary", "r²SCAN": -0.56, "PBEsol": -0.62, "RPBE": -0.57}, {"member": "Σ3 (111)[1-10] symmetric tilt boundary", "r²SCAN": -0.8, "PBEsol": -0.8, "RPBE": -0.79}, {"member": "Σ9 (221)[1-10] symmetric tilt boundary", "r²SCAN": -1.06, "PBEsol": -1.04, "RPBE": -0.98}], "agreement": {"margin": 0.05, "all methods": {"on_each_member's_sign": {"agree": 6, "disagree": 0}, "on_each_pair's_order": {"agree": 15, "disagree": 0}}, "PBEsol against r²SCAN": {"on_each_member's_sign": {"agree": 6, "disagree": 0}, "on_each_pair's_order": {"agree": 15, "disagree": 0}, "mean_difference": -0.0333, "mean_absolute_difference_as_percent_of_the_mean_size": 3.9, "mean_absolute_difference_in_changes_between_members_as_percent_of_their_mean_size": 10.4}, "RPBE against r²SCAN": {"on_each_member's_sign": {"agree": 6, "disagree": 0}, "on_each_pair's_order": {"agree": 15, "disagree": 0}, "mean_difference": 0.0367, "mean_absolute_difference_as_percent_of_the_mean_size": 3.9, "mean_absolute_difference_in_changes_between_members_as_percent_of_their_mean_size": 9.1}}}, {"quantity": "change in the ideal work of separation, in eV for each guest, when the boundary is parted into two free faces, with the guest in its lowest form on or just under either face", "methods_and_checks": ["r²SCAN relaxations, from a learned potential's search, with the other methods as single points on those structures, scaled to their own lattices. They're at 0 K, with one guest in a small periodic cell. A guest is kept to its named sort of site, in the bulk too, though it may prefer another. In our tests on 6 cases in conducting compounds, twice the area moved the lowest segregation energy by 0.03 eV on average (3% of the mean size, and at most 0.05 eV), and the change in the work of separation by 0.02 eV on average (2% of the mean size, and at most 0.03 eV). Harder searches on other potentials found a form over 0.05 eV lower, in the bulk or at the boundary, in 1 of 20 random cases, and on the faces in 1 of 20. The wider cells were of NiAl, RuAl and TiN, the searches were in those, ZrN and TaN, and neither had a silicide or an antisite. Too few measurements could be compared to pass or fail our changes to cohesion in conducting compounds. r²SCAN had the right sign for 0 of 2 guests that mechanical tests find to strengthen NiAl's boundaries, or for 2 of 2 with the guest left where the cut finds it. No other compound was checked."], "members": [{"member": "Σ3 (112)[1-10] symmetric tilt boundary", "note": "In r²SCAN, at the boundary, the cell without the guest is magnetic, which may be an artefact. In r²SCAN, on the faces, the cell without the guest is magnetic, which may be an artefact.", "r²SCAN": -0.57, "PBEsol": -0.8, "RPBE": -0.6}, {"member": "Σ5 (210)[001] symmetric tilt boundary", "note": "In r²SCAN, on the faces, the cell without the guest is magnetic, which may be an artefact.", "r²SCAN": -0.42, "PBEsol": -0.43, "RPBE": -0.41}, {"member": "Σ5 (310)[001] symmetric tilt boundary", "note": "In r²SCAN, PBEsol and RPBE, on the faces, the cell without the guest is magnetic, and the guest can change its moments.", "r²SCAN": -0.15, "PBEsol": -0.15, "RPBE": -0.08}, {"member": "Σ7 (321)[-111] symmetric tilt boundary", "note": "In r²SCAN, on the faces, the cell without the guest is magnetic, which may be an artefact.", "r²SCAN": -0.31, "PBEsol": -0.24, "RPBE": -0.26}, {"member": "Σ3 (111)[1-10] symmetric tilt boundary", "note": "In r²SCAN, PBEsol and RPBE, on the faces, the cell without the guest is magnetic, and the guest can change its moments. So its faces are metastable, and the value of a guest that disturbs them is unsure by up to about 0.8 eV. ", "r²SCAN": -0.61, "PBEsol": -1.43, "RPBE": -1.15}, {"member": "Σ9 (221)[1-10] symmetric tilt boundary", "note": "In r²SCAN, PBEsol and RPBE, on the faces, the cell without the guest is magnetic, and the guest can change its moments. So its faces are metastable, and the value of a guest that disturbs them is unsure by up to about 0.4 eV.", "r²SCAN": -0.29, "PBEsol": -0.88, "RPBE": -0.7}], "agreement": {"margin": 0.05, "all methods": {"on_each_member's_sign": {"agree": 6, "disagree": 0}, "on_each_pair's_order": {"agree": 11, "disagree": 2, "too_close_to_tell": 2}}, "PBEsol against r²SCAN": {"on_each_member's_sign": {"agree": 6, "disagree": 0}, "on_each_pair's_order": {"agree": 11, "disagree": 2, "too_close_to_tell": 2}, "mean_difference": -0.263, "mean_absolute_difference_as_percent_of_the_mean_size": 73.2, "mean_absolute_difference_in_changes_between_members_as_percent_of_their_mean_size": 198.2}, "RPBE against r²SCAN": {"on_each_member's_sign": {"agree": 6, "disagree": 0}, "on_each_pair's_order": {"agree": 11, "disagree": 2, "too_close_to_tell": 2}, "mean_difference": -0.142, "mean_absolute_difference_as_percent_of_the_mean_size": 47.2, "mean_absolute_difference_in_changes_between_members_as_percent_of_their_mean_size": 137.5}}}]}